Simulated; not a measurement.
{"formula": "Cs2RuO2F4", "space_group": "C2/m", "property": "electric field gradients and quadrupole couplings", "method": {"name": "r²SCAN", "program": "dft", "known_error": "In our tests on 74 crystals, 83 quadrupole couplings of various elements lay typically 10% from the measured ones, and within 25% four times in five, though small ones can be far off."}, "notes": ["The gradients are for atoms at rest. Vzz is the tensor's principal value of largest size. A coupling is the size of eQVzz/h, for the isotope's tabulated quadrupole moment Q (Stone, IAEA, INDC(NDS)-0833, 2021).", "The remaining notes are on the crystal's structure and ground state.", "The gap in r²SCAN is typically 20 to 30% too narrow, by our tests."], "structure": {"cell": {"a": 10.627, "b": 6.347, "c": 4.978, "beta": 90.18}, "sites": [["Cs", "4i", 0.3381, 0, 0.7037], ["Ru", "2a", 0, 0, 0], ["O", "4i", 0.1251, 0, 0.2184], ["F", "8j", 0.0829, 0.2263, 0.7923]], "relaxed_in": "r²SCAN", "starting_structure": "a calculated one from the Alexandria database"}, "values": {"sites": {"Cs": {"Vzz_1e21_V_per_m2": -2.22, "asymmetry": 0.73, "isotope": "133Cs", "quadrupole_coupling_size_MHz": 0.184, "highest_NQR_line_MHz": 0.037}, "Ru": {"Vzz_1e21_V_per_m2": -12.8, "asymmetry": 0.05, "isotope": "101Ru", "quadrupole_coupling_size_MHz": 142, "highest_NQR_line_MHz": 42.6}, "O": {"Vzz_1e21_V_per_m2": -7.92, "asymmetry": 0.02, "Vzz_axis": "towards a neighbouring Ru", "isotope": "17O", "quadrupole_coupling_size_MHz": 4.9, "highest_NQR_line_MHz": 1.47}, "F": {"Vzz_1e21_V_per_m2": 16.0, "asymmetry": 0.12}}}, "ground_state": {"method": "r²SCAN", "program": "dft", "energy_above_hull_meV_per_atom": 0, "magnetic_order": "none"}, "notes_on_the_results": {"notes": ["By Löwdin's projections, O's p orbital along the axis of Vzz holds 1.63 electrons, and the two across it 1.45 each on average. These counts move charge from anions to cations, so they compare only between sites with like neighbours, and to about 0.03 electron. In our tests an imbalance of under 0.2 electron followed the gradient poorly."]}, "run_times": {"this_property": ["r²SCAN single point with electric field gradients (9 atoms, 240 k-points): 17 s on 4 vCPUs (Intel Xeon).", "r²SCAN single point (9 atoms, 240 k-points): 22 s on 4 vCPUs (Intel Xeon).", "Together these used 2.6 vCPU-minutes."]}}